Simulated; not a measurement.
{"formula": "ZrS3", "space_group": "P2_1/m", "property": "relaxed structure and ground state", "method": {"name": "LDA", "program": "dft", "in_general": "The crystal is relaxed with density functional theory in a plane-wave PAW code, using LDA, the local density approximation, with spin. DFT starts from a learned potential's guess (PET-MAD or PET-OMat) where that lies near the starting structure, and from the starting structure too where the guess goes far. A few collinear magnetic orders are tried wherever a moment survives, and the relaxation keeps the starting symmetry unless such an order lowers it. All this is at 0 K, for perfectly ordered crystals, without zero-point energy, spin–orbit coupling, a Hubbard U or long-range dispersion forces.", "caveats": ["Its PAW files were made for PBE, and in tests two programs' LDA formation energies typically differed by 0.01 eV per atom, and by 0.02 in oxides."]}, "structure": {"cell": {"a": 5.017, "b": 3.576, "c": 8.813, "beta": 97.1}, "sites": [["Zr", "2e", 0.2159, 0.25, 0.343], ["S", "2e", 0.0317, 0.25, 0.8317], ["S", "2e", 0.6187, 0.25, 0.8351], ["S", "2e", 0.7376, 0.25, 0.4441]], "relaxed_in": "LDA", "starting_structure": "a calculated one from the Materials Project", "before_relaxation": {"space_group": "P2_1/m", "cell": {"a": 5.178, "b": 3.652, "c": 9.198, "beta": 97.42}, "sites": [["Zr", "2e", 0.2152, 0.25, 0.3482], ["S", "2e", 0.0234, 0.25, 0.8238], ["S", "2e", 0.6257, 0.25, 0.8241], ["S", "2e", 0.7379, 0.25, 0.4472]]}}, "values": {"volume_Å3_per_atom": 19.61, "density_g_per_cm3": 3.97, "formation_energy_eV_per_atom": -1.333, "band_gap_eV": 0.83, "least_direct_gap_eV": 0.98, "magnetic_order": "none"}, "notes_on_the_results": {"notes": ["Relaxed ZrS₃: space group P2_1/m, 8 atoms in the primitive cell, 19.61 Å³ per atom, 3.97 g/cm³", "Neighbours: Zr has 8 S (6 at 2.58 and 2 at 2.66 Å). S1 has 1 S at 2.08 Å and 2 Zr at 2.58 Å. S2 has 1 S at 2.08 Å and 2 Zr at 2.58 Å. S3 has 4 Zr (2 at 2.58 and 2 at 2.66 Å). The shortest Zr–Zr distance is 3.58 Å.", "The strongest bonds, judged by their lengths, form layers, and the shortest contact between those is S–S at 3.51 Å.", "Formation energy: −1.333 eV per atom, from ω-Zr (space group P6/mmm; LDA puts this form 15 meV per atom lower than hcp Zr) and orthorhombic S₈ (space group Fddd).", "Magnetism: no moments survive from a start with parallel spins.", "Band gap (LDA): 0.83 eV, indirect, from a point near k = (0.17, 0, −0.03) to the zone-boundary point k = (0, 0, 0.5). The least direct gap is 0.98 eV, at a point near k = (0.05, 0, −0.23). Here k is in the reciprocal axes of the conventional cell."]}, "run_times": {"this_calculation": ["LDA single point, 2 runs (8 atoms): 5 s (60 k-points, spin-polarised) and 8 s (288 k-points) on 4 vCPUs (AMD EPYC).", "LDA relaxation (8 atoms, 120 k-points, 8 steps): 19 s on 4 vCPUs (AMD EPYC).", "LDA relaxation (8 atoms, 252 k-points, 2 steps): 17 s on 16 vCPUs (Intel Xeon).", "LDA single point with band energies, 3 runs (8 atoms, 150 k-points): from 5 s (bands at 55 k-points) to 10 s (bands at 228 k-points) on 4 vCPUs, summing to 23 s.", "Together these used 8.2 vCPU-minutes."]}}